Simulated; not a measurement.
{"formula": "AgCrTiS4", "space_group": "P2/m", "property": "altermagnetism and spin splitting", "method": {"name": "r²SCAN", "program": "dft", "known_error": "Its classing of a given order agreed with a second analysis for all 137 antiferromagnets in our tests, so it is as sure as the calculated order and structure."}, "notes": ["The remaining notes are on the crystal's structure and ground state.", "r²SCAN can choose the wrong magnetic order, or give one to a crystal that really has none."], "caution": "The crystal's structure or ground state is in some doubt; see the notes after the results.", "structure": {"cell": {"a": 5.958, "b": 3.479, "c": 6.441, "beta": 91.89}, "sites": [["Ag", "1a", 0, 0, 0], ["Cr", "1c", 0, 0, 0.5], ["Ti", "1h", 0.5, 0.5, 0.5], ["S", "2m", 0.3272, 0, 0.2854], ["S", "2n", 0.172, 0.5, 0.713]], "relaxed_in": "r²SCAN", "starting_structure": "a calculated one from the Materials Project"}, "values": {"is_altermagnet": false, "largest_spin_moment_within_a_sphere_μB": 2.71}, "ground_state": {"method": "r²SCAN", "program": "dft", "energy_above_hull_meV_per_atom": 13, "magnetic_order": "antiferromagnetic"}, "notes_on_the_results": {"notes": ["In the calculated order, spins are parallel out to 3.48 Å, and opposed in all of the Cr–Cr pairs at 5.96 Å and in all at 6.44 Å. The real crystal's pattern can be another.", "It isn't an altermagnet, since a translation takes one spin's atoms to the other's, which makes the two spins' bands the same at every k-point. None of the orders that were searched is one.", "The remaining notes are on the crystal's structure and ground state.", "Another structure of this formula, one from the Materials Project in space group I2_12_12_1, lies 9 meV per atom below the crystal.", "Calculated moments can open a gap as narrow as this crystal's in one that is really a metal, as r²SCAN's do in TaSe₂, though a real gap may also be wider."]}}